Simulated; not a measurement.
{"material": "KNbO₃/KTaO₃ on SrSnO₃(001)", "family": "junctions of perovskite oxides", "design": {"substrate": "SrSnO3", "face": "001", "first": "KNbO3", "second": "KTaO3"}, "junction": "KNbO₃/KTaO₃ on SrSnO₃(001)", "structure": "perovskite", "substrate": "SrSnO₃", "face": "(001)", "method": {"program": "dft", "version": "0.2.0 for most permittivities and relaxations of superlattices", "settings": "PAW at 520 eV. Each layer is relaxed in r²SCAN as a strained bulk crystal. Its band edges are those of a dielectric-dependent hybrid, which is PBE0 with its share of exact exchange set once to the inverse of the layer's electronic permittivity in r²SCAN. r²SCAN adds the shifts from a finer k-mesh and from spin–orbit coupling. The potentials at the atoms of an r²SCAN superlattice line up the two layers, whose middles are held while the interfaces relax, and the barriers are the mean of its two interfaces'."}, "check_against_measurements": {"summary": "The barrier for holes was compared with five measured junctions (Schafranek et al., 2011; Treske et al., 2015; Baniecki et al., 2017; Kim et al., 2019; Hoffmann et al., 2026), which are too few for a verdict. Two of the five are photoemission values that their authors think 0.3 and 0.4 eV too small, and two more junctions were left out since laboratories disagree. Its mean error was 0.58 eV in a value, more than the measured values' mean size of 0.34 eV, and 0.43 eV in a change between two junctions, which beats predicting no change (0.73 eV) only through one of the five. Two barriers calculated as 1.1 eV were measured as 0.16 and 0.30 eV, and one calculated as −0.54 eV as 0.15 eV. HSE06, which hadn't been chosen beforehand, did better on the same five, with 0.37 eV in a value and 0.16 eV in a change. The barrier for electrons did worse than predicting no change, with a mean error of 1.2 eV on six junctions, whose values were derived from valence offsets and gaps, or from tunnelling fits that their authors call underestimates (Kim et al., 2017 and 2019; Cho et al., 2021). Alloys and the gaps are unchecked.", "properties": {"barrier for holes": {"bar": "missed, with too few cases, an error in a change of 0.43 eV, against a bar of 0.35 and 0.73 for predicting no change, and an error in a value of 0.58 eV, against a bar of 0.17", "least_change_taken_as_resolved": "0.75 eV"}}, "failed": {"barrier for electrons": "an error in a change of 0.83 eV, against a bar of 0.13 and 0.27 for predicting no change"}}, "warnings": "An alloy is one small ordered cell, the interfaces are undoped, and the atoms don't vibrate. Whether a layer could be grown, or would relax its strain, separate or take another structure, is untested. Each bulk layer keeps a centre of inversion, so a ferroelectric is calculated unpolarised. The superlattice's free planes can polarise. In five junctions with a titanate, barring their moves in the plane changed the r²SCAN line-up by up to 0.05 eV. Relaxed in the DFT code's r²SCAN, eleven alloys' lattice constants lay from 0.1% below to 0.8% above the interpolated ones, so an alloy's strains can be out by that much. Two B cations in equal amounts are in rock-salt order, whose gap may be far from a random alloy's. The layers share an AO plane at one interface and a BO₂ plane at the other, and the barriers are the mean of the two. Those planes leave no charge even where the cations' valences differ, so any electron gas is left out.", "definitions": "The barrier for electrons is the second layer's conduction edge less the first's, and that for holes is the first's valence edge less the second's. Of the four methods, the last is the result, and the only one that the check against measurements speaks of. The substrate only sets the lattice in the plane. Strain is positive under tension, against a lattice that in an alloy is interpolated linearly between calculated ones.", "barriers_from_the_first_layer_into_the_second_eV": {"r²SCAN": {"electrons": 0.614, "holes": 0.042}, "HSE06": {"electrons": 0.69, "holes": 0.039}, "dielectric-dependent hybrid": {"electrons": 0.752, "holes": 0.21}, "that hybrid with spin–orbit coupling": {"electrons": 0.646, "holes": 0.216}}, "calculated_alignment": "straddling (type I)", "layers": [{"material": "KNbO₃", "is_an_ordered_model_of_an_alloy": false, "strains_along_the_cell_vectors_in_the_plane_percent": [1.26, 1.26], "principal_strains_in_the_plane_percent": [1.26, 1.26], "strain_along_the_growth_percent": -0.46, "mean_bonds_A": {"Nb–O": 2.012}, "mean_B_O_B_angles_degrees": {"in the plane": 180.0, "across the plane": 180.0}, "electronic_permittivity_r2scan": 5.8, "share_of_exact_exchange": 0.172, "orbitals_of_the_edges_r2scan": {"valence": {"O 2p": 1.0}, "conduction": {"Nb 4d": 1.0}}, "gap_eV": {"r²SCAN": 1.868, "HSE06": 2.74, "dielectric-dependent hybrid": 2.834, "that hybrid with spin–orbit coupling": 2.796}, "structure_before_relaxing_A": {"symbols": ["O", "O", "O", "O", "O", "O", "O", "O", "O", "O", "O", "O", "Nb", "Nb", "Nb", "Nb", "K", "K", "K", "K"], "cell": [[5.723, 0.0, 0.0], [0.0, 5.723, 0.0], [0.0, 0.0, 7.932362]], "positions": [[1.287675, 1.573825, -0.198337], [4.149175, 1.287675, 0.198337], [1.573825, 4.435325, -0.198337], [4.435325, 4.149175, 0.198337], [0.286109, 0.0, 1.98309], [2.575391, 2.8615, 1.98309], [1.287675, 1.573825, 4.164518], [4.149175, 1.287675, 3.767844], [1.573825, 4.435325, 4.164518], [4.435325, 4.149175, 3.767844], [-0.286109, 0.0, 5.949271], [3.147609, 2.8615, 5.949271], [0.0, 0.0, 0.0], [2.8615, 2.8615, 0.0], [0.0, 0.0, 3.966181], [2.8615, 2.8615, 3.966181], [2.8615, 0.0, 1.98309], [0.0, 2.8615, 1.98309], [2.8615, 0.0, 5.949271], [0.0, 2.8615, 5.949271]]}, "structure_after_relaxing_A": {"symbols": ["O", "O", "O", "O", "O", "O", "O", "O", "O", "O", "O", "O", "Nb", "Nb", "Nb", "Nb", "K", "K", "K", "K"], "cell": [[5.723, 0.0, 0.0], [0.0, 5.723, 0.0], [0.0, 0.0, 7.955222]], "positions": [[1.430744, 1.430753, 7.954937], [4.292244, 1.430747, 0.000285], [1.430756, 4.292253, 7.954937], [4.292256, 4.292247, 0.000285], [0.000413, -2e-06, 1.988806], [2.861087, 2.861498, 1.988806], [1.430744, 1.430753, 3.977896], [4.292244, 1.430747, 3.977326], [1.430756, 4.292253, 3.977896], [4.292256, 4.292247, 3.977326], [5.722587, 2e-06, 5.966417], [2.861913, 2.861502, 5.966417], [0.0, 0.0, 0.0], [2.8615, 2.8615, 0.0], [0.0, 0.0, 3.977611], [2.8615, 2.8615, 3.977611], [2.861495, -1e-06, 1.988806], [5e-06, 2.861499, 1.988806], [2.861505, 1e-06, 5.966417], [-5e-06, 2.861501, 5.966417]]}}, {"material": "KTaO₃", "is_an_ordered_model_of_an_alloy": false, "strains_along_the_cell_vectors_in_the_plane_percent": [1.42, 1.42], "principal_strains_in_the_plane_percent": [1.42, 1.42], "strain_along_the_growth_percent": -0.49, "mean_bonds_A": {"Ta–O": 2.011}, "mean_B_O_B_angles_degrees": {"in the plane": 180.0, "across the plane": 180.0}, "electronic_permittivity_r2scan": 4.95, "share_of_exact_exchange": 0.202, "orbitals_of_the_edges_r2scan": {"valence": {"O 2p": 1.0}, "conduction": {"Ta 5d": 1.0}}, "gap_eV": {"r²SCAN": 2.524, "HSE06": 3.469, "dielectric-dependent hybrid": 3.796, "that hybrid with spin–orbit coupling": 3.658}, "structure_before_relaxing_A": {"symbols": ["O", "O", "O", "O", "O", "O", "O", "O", "O", "O", "O", "O", "Ta", "Ta", "Ta", "Ta", "K", "K", "K", "K"], "cell": [[5.723, 0.0, 0.0], [0.0, 5.723, 0.0], [0.0, 0.0, 7.912882]], "positions": [[1.287675, 1.573825, -0.197832], [4.149175, 1.287675, 0.197832], [1.573825, 4.435325, -0.197832], [4.435325, 4.149175, 0.197832], [0.286135, 0.0, 1.97822], [2.575365, 2.8615, 1.97822], [1.287675, 1.573825, 4.154273], [4.149175, 1.287675, 3.758609], [1.573825, 4.435325, 4.154273], [4.435325, 4.149175, 3.758609], [-0.286135, 0.0, 5.934661], [3.147635, 2.8615, 5.934661], [0.0, 0.0, 0.0], [2.8615, 2.8615, 0.0], [0.0, 0.0, 3.956441], [2.8615, 2.8615, 3.956441], [2.8615, 0.0, 1.97822], [0.0, 2.8615, 1.97822], [2.8615, 0.0, 5.934661], [0.0, 2.8615, 5.934661]]}, "structure_after_relaxing_A": {"symbols": ["O", "O", "O", "O", "O", "O", "O", "O", "O", "O", "O", "O", "Ta", "Ta", "Ta", "Ta", "K", "K", "K", "K"], "cell": [[5.723, 0.0, 0.0], [0.0, 5.723, 0.0], [0.0, 0.0, 7.941116]], "positions": [[1.430734, 1.430752, 7.94092], [4.292234, 1.430748, 0.000196], [1.430766, 4.292252, 7.94092], [4.292266, 4.292248, 0.000196], [0.000308, 1.4e-05, 1.985279], [2.861192, 2.861514, 1.985279], [1.430734, 1.430752, 3.970755], [4.292234, 1.430748, 3.970362], [1.430766, 4.292252, 3.970755], [4.292266, 4.292248, 3.970362], [5.722692, -1.4e-05, 5.955837], [2.861808, 2.861486, 5.955837], [0.0, -0.0, 0.0], [2.8615, 2.8615, 0.0], [0.0, -0.0, 3.970558], [2.8615, 2.8615, 3.970558], [2.861526, -7.7e-05, 1.985279], [-2.6e-05, 2.861423, 1.985279], [2.861474, 7.7e-05, 5.955837], [2.6e-05, 2.861577, 5.955837]]}}], "superlattice": {"thicknesses_A": {"KNbO₃": 21.9, "KTaO₃": 25.8}, "atoms_held": [1, 3, 6, 8, 11, 14, 17, 20, 23, 26, 29, 31, 34, 36, 39, 42, 45, 48, 51, 53, 56, 59, 63, 66, 70, 73, 76, 79, 82, 85, 89, 92, 95, 98, 102, 105, 108, 111, 115, 118], "structure_before_relaxing_A": {"symbols": ["O", "O", "O", "O", "O", "O", "O", "O", "O", "O", "O", "O", "O", "O", "O", "O", "O", "O", "O", "O", "O", "O", "O", "O", "O", "O", "O", "O", "O", "O", "O", "O", "O", "Nb", "Nb", "Nb", "Nb", "Nb", "Nb", "Nb", "Nb", "Nb", "Nb", "Nb", "K", "K", "K", "K", "K", "K", "K", "K", "K", "K", "K", "O", "O", "O", "O", "O", "O", "O", "O", "O", "O", "O", "O", "O", "O", "O", "O", "O", "O", "O", "O", "O", "O", "O", "O", "O", "O", "O", "O", "O", "O", "O", "O", "O", "O", "O", "O", "O", "O", "O", "Ta", "Ta", "Ta", "Ta", "Ta", "Ta", "Ta", "Ta", "Ta", "Ta", "Ta", "Ta", "Ta", "K", "K", "K", "K", "K", "K", "K", "K", "K", "K", "K", "K", "K"], "cell": [[5.723, 0.0, 0.0], [0.0, 5.723, 0.0], [0.0, 0.0, 47.685488]], "positions": [[1.430744, 1.430753, 47.685202], [1.430744, 1.430753, 7.954937], [1.430744, 1.430753, 15.910159], [4.292244, 1.430747, 7.955507], [4.292244, 1.430747, 15.910729], [1.430756, 4.292253, 47.685202], [1.430756, 4.292253, 7.954937], [1.430756, 4.292253, 15.910159], [4.292256, 4.292247, 7.955507], [4.292256, 4.292247, 15.910729], [0.000413, 5.722998, 1.988806], [0.000413, 5.722998, 9.944028], [0.000413, 5.722998, 17.89925], [2.861087, 2.861498, 1.988806], [2.861087, 2.861498, 9.944028], [2.861087, 2.861498, 17.89925], [1.430744, 1.430753, 3.977896], [1.430744, 1.430753, 11.933118], [1.430744, 1.430753, 19.88834], [4.292244, 1.430747, 3.977326], [4.292244, 1.430747, 11.932548], [4.292244, 1.430747, 19.88777], [1.430756, 4.292253, 3.977896], [1.430756, 4.292253, 11.933118], [1.430756, 4.292253, 19.88834], [4.292256, 4.292247, 3.977326], [4.292256, 4.292247, 11.932548], [4.292256, 4.292247, 19.88777], [5.722587, 2e-06, 5.966417], [5.722587, 2e-06, 13.921639], [2.861913, 2.861502, 5.966417], [2.861913, 2.861502, 13.921639], [2.861913, 2.861502, 21.876861], [0.0, 0.0, -0.0], [0.0, 0.0, 7.955222], [0.0, 0.0, 15.910444], [2.8615, 2.8615, 7.955222], [2.8615, 2.8615, 15.910444], [0.0, 0.0, 3.977611], [0.0, 0.0, 11.932833], [0.0, 0.0, 19.888055], [2.8615, 2.8615, 3.977611], [2.8615, 2.8615, 11.932833], [2.8615, 2.8615, 19.888055], [2.861495, 5.722999, 1.988806], [2.861495, 5.722999, 9.944028], [2.861495, 5.722999, 17.89925], [5e-06, 2.861499, 1.988806], [5e-06, 2.861499, 9.944028], [5e-06, 2.861499, 17.89925], [2.861505, 1e-06, 5.966417], [2.861505, 1e-06, 13.921639], [5.722995, 2.861501, 5.966417], [5.722995, 2.861501, 13.921639], [5.722995, 2.861501, 21.876861], [1.430734, 1.430752, 23.861943], [1.430734, 1.430752, 31.803059], [1.430734, 1.430752, 39.744175], [4.292234, 1.430748, 23.862335], [4.292234, 1.430748, 31.803451], [4.292234, 1.430748, 39.744567], [4.292234, 1.430748, 0.000196], [1.430766, 4.292252, 23.861943], [1.430766, 4.292252, 31.803059], [1.430766, 4.292252, 39.744175], [4.292266, 4.292248, 23.862335], [4.292266, 4.292248, 31.803451], [4.292266, 4.292248, 39.744567], [4.292266, 4.292248, 0.000196], [0.000308, 1.4e-05, 25.847418], [0.000308, 1.4e-05, 33.788534], [0.000308, 1.4e-05, 41.72965], [2.861192, 2.861514, 25.847418], [2.861192, 2.861514, 33.788534], [2.861192, 2.861514, 41.72965], [1.430734, 1.430752, 27.832894], [1.430734, 1.430752, 35.77401], [1.430734, 1.430752, 43.715126], [4.292234, 1.430748, 27.832501], [4.292234, 1.430748, 35.773617], [4.292234, 1.430748, 43.714733], [1.430766, 4.292252, 27.832894], [1.430766, 4.292252, 35.77401], [1.430766, 4.292252, 43.715126], [4.292266, 4.292248, 27.832501], [4.292266, 4.292248, 35.773617], [4.292266, 4.292248, 43.714733], [5.722692, 5.722986, 21.87686], [5.722692, 5.722986, 29.817976], [5.722692, 5.722986, 37.759092], [5.722692, 5.722986, 45.700208], [2.861808, 2.861486, 29.817976], [2.861808, 2.861486, 37.759092], [2.861808, 2.861486, 45.700208], [0.0, 0.0, 23.862139], [0.0, 0.0, 31.803255], [0.0, 0.0, 39.744371], [2.8615, 2.8615, 23.862139], [2.8615, 2.8615, 31.803255], [2.8615, 2.8615, 39.744371], [2.8615, 2.8615, -0.0], [0.0, 0.0, 27.832697], [0.0, 0.0, 35.773813], [0.0, 0.0, 43.714929], [2.8615, 2.8615, 27.832697], [2.8615, 2.8615, 35.773813], [2.8615, 2.8615, 43.714929], [2.861526, 5.722923, 25.847418], [2.861526, 5.722923, 33.788534], [2.861526, 5.722923, 41.72965], [5.722974, 2.861423, 25.847418], [5.722974, 2.861423, 33.788534], [5.722974, 2.861423, 41.72965], [2.861474, 7.7e-05, 21.87686], [2.861474, 7.7e-05, 29.817976], [2.861474, 7.7e-05, 37.759092], [2.861474, 7.7e-05, 45.700208], [2.6e-05, 2.861577, 29.817976], [2.6e-05, 2.861577, 37.759092], [2.6e-05, 2.861577, 45.700208]]}, "structure_after_relaxing_A": {"symbols": ["O", "O", "O", "O", "O", "O", "O", "O", "O", "O", "O", "O", "O", "O", "O", "O", "O", "O", "O", "O", "O", "O", "O", "O", "O", "O", "O", "O", "O", "O", "O", "O", "O", "Nb", "Nb", "Nb", "Nb", "Nb", "Nb", "Nb", "Nb", "Nb", "Nb", "Nb", "K", "K", "K", "K", "K", "K", "K", "K", "K", "K", "K", "O", "O", "O", "O", "O", "O", "O", "O", "O", "O", "O", "O", "O", "O", "O", "O", "O", "O", "O", "O", "O", "O", "O", "O", "O", "O", "O", "O", "O", "O", "O", "O", "O", "O", "O", "O", "O", "O", "O", "Ta", "Ta", "Ta", "Ta", "Ta", "Ta", "Ta", "Ta", "Ta", "Ta", "Ta", "Ta", "Ta", "K", "K", "K", "K", "K", "K", "K", "K", "K", "K", "K", "K", "K"], "cell": [[5.723, 0.0, 0.0], [0.0, 5.723, 0.0], [0.0, 0.0, 47.685488]], "positions": [[1.432504, 1.432513, 47.687308], [1.430744, 1.430753, 7.954937], [1.430745, 1.430754, 15.909755], [4.292244, 1.430747, 7.955507], [4.292243, 1.430748, 15.910325], [1.432516, 4.290493, 47.687308], [1.430756, 4.292253, 7.954937], [1.430757, 4.292252, 15.909755], [4.292256, 4.292247, 7.955507], [4.292255, 4.292246, 15.910325], [0.000413, 5.722998, 1.988796], [0.000413, 5.722998, 9.944028], [0.000413, 5.722998, 17.899608], [2.861087, 2.861498, 1.98702], [2.861087, 2.861498, 9.944028], [2.861087, 2.861498, 17.899607], [1.430744, 1.430753, 3.97926], [1.430744, 1.430753, 11.933118], [1.430743, 1.430752, 19.886534], [4.292244, 1.430747, 3.97869], [4.292244, 1.430747, 11.932548], [4.292245, 1.430746, 19.885964], [1.430756, 4.292253, 3.97926], [1.430756, 4.292253, 11.933118], [1.430755, 4.292254, 19.886534], [4.292256, 4.292247, 3.97869], [4.292256, 4.292247, 11.932548], [4.292257, 4.292248, 19.885964], [5.722587, 2e-06, 5.966738], [5.722587, 2e-06, 13.921639], [2.861913, 2.861502, 5.965682], [2.861913, 2.861502, 13.921639], [2.861913, 2.861502, 21.877935], [-0.0, 0.0, 0.000804], [0.0, 0.0, 7.955222], [0.0, 0.0, 15.910448], [2.8615, 2.8615, 7.955222], [2.8615, 2.8615, 15.910449], [-0.0, -0.0, 3.977821], [0.0, 0.0, 11.932833], [-0.0, -0.0, 19.888355], [2.8615, 2.8615, 3.976415], [2.8615, 2.8615, 11.932833], [2.8615, 2.8615, 19.888357], [2.861495, 5.722999, 1.992978], [2.861495, 5.722999, 9.944028], [2.861495, 5.722999, 17.898091], [5e-06, 2.861499, 1.992978], [5e-06, 2.861499, 9.944028], [5e-06, 2.861499, 17.898091], [2.861505, 1e-06, 5.967017], [2.861505, 1e-06, 13.921639], [5.722995, 2.861501, 5.967017], [5.722995, 2.861501, 13.921639], [5.722995, 2.861501, 21.869923], [1.430734, 1.430752, 23.860555], [1.430734, 1.430752, 31.803059], [1.430781, 1.430799, 39.744465], [4.292234, 1.430748, 23.860947], [4.292234, 1.430748, 31.803451], [4.292187, 1.430795, 39.744857], [4.290474, 1.432508, 0.002302], [1.430766, 4.292252, 23.860555], [1.430766, 4.292252, 31.803059], [1.430813, 4.292205, 39.744465], [4.292266, 4.292248, 23.860947], [4.292266, 4.292248, 31.803451], [4.292219, 4.292201, 39.744857], [4.290506, 4.290488, 0.002302], [0.000308, 1.4e-05, 25.847862], [0.000308, 1.4e-05, 33.788534], [0.000308, 1.4e-05, 41.728702], [2.861192, 2.861514, 25.847875], [2.861192, 2.861514, 33.788534], [2.861192, 2.861514, 41.730026], [1.430733, 1.430751, 27.832688], [1.430734, 1.430752, 35.77401], [1.430725, 1.430743, 43.716217], [4.292235, 1.430747, 27.832295], [4.292234, 1.430748, 35.773617], [4.292243, 1.430739, 43.715824], [1.430765, 4.292253, 27.832688], [1.430766, 4.292252, 35.77401], [1.430757, 4.292261, 43.716217], [4.292267, 4.292249, 27.832295], [4.292266, 4.292248, 35.773617], [4.292275, 4.292257, 43.715824], [5.722692, 5.722986, 21.877934], [5.722692, 5.722986, 29.818121], [5.722692, 5.722986, 37.759092], [5.722692, 5.722986, 45.698486], [2.861808, 2.861486, 29.818127], [2.861808, 2.861486, 37.759092], [2.861808, 2.861486, 45.700333], [0.0, -0.0, 23.862526], [0.0, 0.0, 31.803255], [0.0, -0.0, 39.743934], [2.8615, 2.8615, 23.862536], [2.8615, 2.8615, 31.803255], [2.8615, 2.8615, 39.7444], [2.8615, 2.8615, 0.000617], [-0.0, -0.0, 27.832832], [0.0, 0.0, 35.773813], [0.0, 0.0, 43.713568], [2.8615, 2.8615, 27.832839], [2.8615, 2.8615, 35.773813], [2.8615, 2.8615, 43.715251], [2.861526, 5.722923, 25.846426], [2.861526, 5.722923, 33.788534], [2.861526, 5.722923, 41.730241], [5.722974, 2.861423, 25.846426], [5.722974, 2.861423, 33.788534], [5.722974, 2.861423, 41.730241], [2.861474, 7.7e-05, 21.869922], [2.861474, 7.7e-05, 29.817797], [2.861474, 7.7e-05, 37.759092], [2.861474, 7.7e-05, 45.704507], [2.6e-05, 2.861577, 29.817797], [2.6e-05, 2.861577, 37.759092], [2.6e-05, 2.861577, 45.704507]]}}, "run_times": ["r²SCAN relaxation of a strained layer in the DFT code, 4 runs (20 atoms): 35 to 42 s each on 16 vCPUs (AMD EPYC, Intel Xeon).", "r²SCAN bands and permittivity of a strained layer in the DFT code, 2 runs (20 atoms): 44 to 104 s each on 16 vCPUs (AMD EPYC, Intel Xeon).", "r²SCAN, HSE06, dielectric-dependent hybrid and spin–orbit levels of a strained layer in the DFT code, 2 runs (20 atoms): 90 to 164 s each on 16 vCPUs (AMD EPYC, Intel Xeon).", "r²SCAN relaxation of the superlattice (120 atoms): 245 s on 16 vCPUs (Intel Xeon)."]}